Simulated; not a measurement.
{"formula": "Ag2CdSnTe2Se2", "space_group": "Fmm2", "property": "band gap", "method": {"name": "HSE06, without phonons or spin–orbit coupling, but for the values that name the coupling", "program": "dft", "known_error": "In our tests on 80 compounds of Cu or Ag, HSE06 missed the measured gap by 0.35 eV on average, and was usually too narrow."}, "notes": ["The change that spin–orbit coupling makes to the gap is from HSE06 made self-consistent with it.", "The remaining notes are on the crystal's structure and ground state.", "r²SCAN+rVV10 puts Cu's and Ag's filled d levels too high, so such a compound's gap is typically 0.6 to 1.1 eV too narrow, and can close."], "caution": "Some of these results are doubtful; see the notes after them.", "values": {"band_gap_eV": 0.41, "gap_type": "direct", "valence_top_at": "Γ", "conduction_bottom_at": "Γ", "least_direct_gap_eV": 0.41, "band_gap_with_spin_orbit_eV": 0.32, "least_direct_gap_with_spin_orbit_eV": 0.32}, "structure": {"cell": {"a": 8.655, "b": 8.912, "c": 12.582}, "sites": [["Ag", "8b", 0.25, 0.25, 0], ["Cd", "4a", 0, 0, 0.227], ["Sn", "4a", 0, 0, 0.7331], ["Te", "8c", 0, 0.2484, 0.8637], ["Se", "8d", 0.2395, 0, 0.6102]], "relaxed_in": "r²SCAN+rVV10", "starting_structure": "a calculated one from the Open Quantum Materials Database"}, "ground_state": {"method": "r²SCAN+rVV10", "program": "dft", "energy_above_hull_meV_per_atom": 49, "band_gap_eV": 0.0, "band_gap_with_spin_orbit_eV": 0.0, "magnetic_order": "none"}, "notes_on_the_results": {"notes": ["In so narrow a gap the coupling may have inverted the bands, which this calculation doesn't check."]}, "run_times": {"this_property": ["HSE06 single point with band energies, 4 runs (8 atoms): from 81 s (45 k-points, bands at 4 k-points) to 1.8 min (45 k-points, bands at 5 k-points) on 16 vCPUs (AMD EPYC), summing to 6.2 min.", "HSE06 single point, 2 runs (8 atoms): 45 s (45 k-points) and 67 s (75 k-points) on 16 vCPUs (AMD EPYC).", "HSE06+SOC single point with band energies, 3 runs (8 atoms, 45 k-points): from 3.4 min (bands at 2 k-points) to 4.0 min (bands at 4 k-points) on 32 vCPUs (AMD EPYC), summing to 11 min.", "Together these used 8.1 vCPU-hours."]}}